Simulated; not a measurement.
{"case": "S in place of Ge or Si at the interface of NiSi₀.₅Ge₀.₅(010) on Si₀.₅Ge₀.₅(001)", "method": "The results below are calculated by density functional theory, and not measured. Each follows the name of its functional. The learned potential PET-MAD relaxed 338 starting structures. From its lowest, undistorted sites and displacements of the best, r²SCAN in our DFT code (PAW, 500 eV, Gaussian smearing of 0.1 eV) relaxed 32 to 0.02 eV/Å on a shifted 3×3 k-mesh, and gave the listed sites' values on 5×5. The slab has a dipole correction. Its two ends are held, at the distance that PET-MAD's relaxation or else the clean cell gave, unless r²SCAN's stress across it was over 0.3 GPa and so reset that. HSE06, also in our DFT code, ran on the whole cell at r²SCAN's structures. Its value is its difference from r²SCAN on 3×3, added to r²SCAN's. Taking that on 2×2 instead moves the energies and shifts that are given by up to 0.03 eV. For 5 of HSE06's sites our DFT code warned that a state with a gap or unpaired electrons might lie lower, which wasn't pursued. Band edges are the bulk crystal's in the same functional, placed in the cell by the potential at its atoms. For the lower density, only each region's lowest site, and any undistorted rival of a distorted one, were relaxed again by r²SCAN in a wider cell, with spin where they had it and values on 3×3. The meshes leave a change of under about 0.03 eV between the densities unresolved. A site has spin only where a moment is given. Nothing has spin–orbit coupling.", "check_against_measurements": "This method failed its check against measurements: r²SCAN missed 14 segregation and partition energies at silicides and germanides by 0.46 eV (root mean square), against 0.28 eV for guessing zero, though nearly all of those rest on one study each and about half weren't at equilibrium. Its shifts at the lowest site missed 22 measured changes in the effective barrier, mostly at unknown densities of dopant, by 0.26 eV, against 0.29 eV for guessing no change, and had the right sign for only 11 of the 15 that were 0.1 eV or more. No measurement tested the segregation energy from the semiconductor's interior, which site is lowest, the barriers themselves, or any value in HSE06 or at the lower density.", "numerical_checks": "In 24 cases at contacts, r²SCAN single points in VASP came within 0.08 eV of our DFT code's for one segregation energy each and any shift, and a finer k-mesh moved those by up to 0.04 eV. A longer search found no lower site for that energy but for a form of Se in Si that only a dense sheet can take. A slab thinner by a fifth moved four dopants' energies at one contact by up to 0.07 eV from the semiconductor's interior and 0.13 eV from the metal's.", "limits": "This is one ordered interface at 0 K, with one dopant atom in each cell. It has no steps, dislocations, vacancies, clusters or second phases, which can dominate a real sample, and nothing tests whether so much of the dopant would dissolve.", "interface": "Calculated figures here are r²SCAN's, unless another method is named. NiSi₀.₅Ge₀.₅ (MnP type, with a = 5.21, b = 3.38 and c = 5.72 Å before straining) is laid with its (010) face on Si₀.₅Ge₀.₅(001), and its [1 0 0] direction along the semiconductor's [1 0 0]. The semiconductor has r²SCAN's own lattice, and the contact is strained to fit it, by +6.4% along that direction and −3.0% across it. This orientation was picked because it fits a small cell, and needn't be the one in which a real film grows. The SiGe is an ordered stand-in for the random alloy, in which every atom has two Si and two Ge neighbours. The contact's Si and Ge are ordered too. The Si₀.₅Ge₀.₅ ends in a plane of 2 Ge and 2 Si. The next plane has 2 Si, and the one over it 4 Ni, 2 Si and 2 Ge. At the interface, 2 Si lie off the contact's own sites, and are counted with it. The bonds from the semiconductor to the contact, up to 1.2 times the sum of the covalent radii, are 4 Si–Ni of 2.39 to 2.43 Å, 2 Ge–Si of 2.46 Å, 2 Ge–Ni of 2.46 Å and 2 Si–Si of 2.36 to 2.37 Å. The slab has 29 Å of the semiconductor under 16 Å of the contact. The contact's far face is held on the strained crystal's sites, and is bare. Hydrogen closes every bond of the semiconductor's far face. The learned potential PET-MAD searched over where each crystal ends and how the two lie, with single atoms of Ni and Si added or removed, and r²SCAN relaxed 10 of its lowest structures. The lowest of those was taken. Short anneals with that potential then found no lower arrangement of the same atoms. The search may have missed a lower structure, and kept only abrupt ones, so any mixing or further reaction of the two crystals is left out. The structure wasn't compared with a measured one.", "definitions": "The segregation energy is that of the cell with S on the lowest site found at the interface, less that with it on the lowest found in one side's interior, both in place of Ge or Si. It is negative where the dopant prefers the interface, which reaches from about 3.8 Å under the boundary to 4.1 Å over it. The boundary is the height at which Si₀.₅Ge₀.₅, below, meets NiSi₀.₅Ge₀.₅. The energies in sites count from that lowest site at the interface. Every cell is neutral and has one dopant, so in an interior too the dopants form a sheet. Its carriers can pass to the other side, 1 to 2 nm away, so that reference isn't a bulk crystal's at a set Fermi level. The shift is the doped cell's barrier for electrons less the clean cell's, from the electrostatic potential at the deep atoms of each side, so that it includes any band bending in the first 1 to 2 nm. The barrier for holes changes by as much the other way. A barrier lies between the Fermi level and a band edge of bulk Si₀.₅Ge₀.₅, and is negative where the Fermi level is in that band. S was also tried in place of Ni or as an interstitial, with DFT only where the potential put that near the lowest. Sites that replace different atoms are compared at the chemical potentials that the crystals Si, Ge and Ni₂SiGe set.", "warnings": ["Some of these results are doubtful; see the notes after them."], "dopant_density_in_1e14_per_cm2": 1.62, "segregation_energy_eV": {"from the interior of Si₀.₅Ge₀.₅": {"r2SCAN": -1.56, "HSE06": -1.54}, "from the interior of NiSi₀.₅Ge₀.₅": {"r2SCAN": -0.66, "HSE06": -0.64}}, "electron_barrier_shift_eV": {"r2SCAN": -0.02, "HSE06": -0.01}, "lowest_site_at_the_interface": {"relaxed_in": "r2SCAN", "place": "the second atomic layer of NiSi₀.₅Ge₀.₅", "sort": "in place of Ge", "height_over_the_boundary_A": 1.8, "neighbours": "1 Si at 2.19 Å and 4 Ni at 2.26 to 2.38 Å", "replaces_atom": 103}, "partition_energy_eV": {"inside NiSi₀.₅Ge₀.₅ less inside Si₀.₅Ge₀.₅": {"r2SCAN": -0.9, "HSE06": -0.9}}, "barriers_eV": {"r2SCAN": {"clean": {"for electrons": 0.54, "for holes": 0.06}, "doped": {"for electrons": 0.52, "for holes": 0.08}}, "HSE06": {"clean": {"for electrons": 0.73, "for holes": 0.19}, "doped": {"for electrons": 0.72, "for holes": 0.2}}}, "at_a_lower_density_in_r2SCAN": {"dopant_density_in_1e14_per_cm2": 0.81, "segregation_energy_eV": {"from the interior of Si₀.₅Ge₀.₅": -1.72, "from the interior of NiSi₀.₅Ge₀.₅": -0.71}, "electron_barrier_shift_eV": -0.01, "neighbours_at_the_interface": "1 Si at 2.19 Å and 4 Ni at 2.25 to 2.37 Å"}, "sites": [{"relaxed_in": "r2SCAN", "place": "the interior of Si₀.₅Ge₀.₅", "sort": "in place of Ge", "height_over_the_boundary_A": -15.7, "neighbours": "2 Si at 2.30 to 2.31 Å and 2 Ge at 2.68 to 2.71 Å", "replaces_atom": 46, "counts_as_the_interface": false, "energy_eV": {"r2SCAN": 1.56, "HSE06": 1.54}, "raises_the_upper_ends_levels_against_the_lowers_by_eV": {"r2SCAN": 0.56}}, {"relaxed_in": "r2SCAN", "place": "the interior of Si₀.₅Ge₀.₅", "sort": "in place of Si", "height_over_the_boundary_A": -15.6, "neighbours": "2 Si at 2.39 to 2.42 Å and 2 Ge at 2.61 to 2.65 Å", "replaces_atom": 44, "counts_as_the_interface": false, "energy_eV": {"r2SCAN": 1.74}, "raises_the_upper_ends_levels_against_the_lowers_by_eV": {"r2SCAN": 0.61}}, {"relaxed_in": "r2SCAN", "place": "the interior of Si₀.₅Ge₀.₅", "sort": "as an interstitial", "height_over_the_boundary_A": -14.2, "neighbours": "2 Si at 2.09 to 2.10 Å", "largest_move_of_another_atom_A": 0.6, "counts_as_the_interface": false, "energy_eV": {"r2SCAN": 1.8}, "raises_the_upper_ends_levels_against_the_lowers_by_eV": {"r2SCAN": 0.16}}, {"relaxed_in": "r2SCAN", "place": "the seventh atomic layer of Si₀.₅Ge₀.₅", "sort": "in place of Ge", "height_over_the_boundary_A": -8.7, "neighbours": "2 Si at 2.34 to 2.35 Å and 2 Ge at 2.64 to 2.70 Å", "replaces_atom": 56, "counts_as_the_interface": false, "energy_eV": {"r2SCAN": 1.48}, "raises_the_upper_ends_levels_against_the_lowers_by_eV": {"r2SCAN": 0.52}}, {"relaxed_in": "r2SCAN", "place": "the third atomic layer of Si₀.₅Ge₀.₅", "sort": "in place of Ge", "height_over_the_boundary_A": -3.3, "neighbours": "1 Si at 2.25 Å and 2 Ge at 2.45 to 2.58 Å", "replaces_atom": 81, "largest_move_of_another_atom_A": 0.7, "counts_as_the_interface": true, "energy_eV": {"r2SCAN": 1.01, "HSE06": 0.82}, "electron_barrier_shift_eV": {"r2SCAN": -0.5, "HSE06": -0.68}}, {"relaxed_in": "r2SCAN", "place": "the first atomic layer of Si₀.₅Ge₀.₅", "sort": "in place of Ge", "height_over_the_boundary_A": -0.8, "neighbours": "2 Si at 2.23 to 2.26 Å and 1 Ge at 2.46 Å", "replaces_atom": 83, "moved_off_that_site_A": 0.6, "counts_as_the_interface": true, "energy_eV": {"r2SCAN": 0.19}, "electron_barrier_shift_eV": {"r2SCAN": -0.27}}, {"relaxed_in": "r2SCAN", "place": "the first atomic layer of NiSi₀.₅Ge₀.₅", "sort": "in place of Si", "height_over_the_boundary_A": 0.3, "neighbours": "1 Si at 2.26 Å, 1 Ni at 2.29 Å and 1 Ge at 2.38 Å", "replaces_atom": 129, "counts_as_the_interface": true, "energy_eV": {"r2SCAN": 0.12, "HSE06": -0.05}, "electron_barrier_shift_eV": {"r2SCAN": 0.0, "HSE06": -0.02}}, {"relaxed_in": "r2SCAN", "place": "the second atomic layer of NiSi₀.₅Ge₀.₅", "sort": "in place of Si", "height_over_the_boundary_A": 1.7, "neighbours": "4 Ni at 2.22 to 2.47 Å and 1 Si at 2.26 Å", "replaces_atom": 100, "counts_as_the_interface": true, "energy_eV": {"r2SCAN": 0.44}, "electron_barrier_shift_eV": {"r2SCAN": 0.04}}, {"relaxed_in": "r2SCAN", "place": "the second atomic layer of NiSi₀.₅Ge₀.₅", "sort": "in place of Ge", "height_over_the_boundary_A": 1.8, "neighbours": "1 Si at 2.19 Å and 4 Ni at 2.26 to 2.38 Å", "replaces_atom": 103, "counts_as_the_interface": true, "energy_eV": {"r2SCAN": 0.0, "HSE06": 0.0}, "electron_barrier_shift_eV": {"r2SCAN": -0.02, "HSE06": -0.01}}, {"relaxed_in": "r2SCAN", "place": "the interior of NiSi₀.₅Ge₀.₅", "sort": "in place of Ge", "height_over_the_boundary_A": 8.2, "neighbours": "6 Ni at 2.22 to 2.43 Å", "replaces_atom": 138, "counts_as_the_interface": false, "energy_eV": {"r2SCAN": 0.69}}, {"relaxed_in": "r2SCAN", "place": "the interior of NiSi₀.₅Ge₀.₅", "sort": "in place of Ge", "height_over_the_boundary_A": 9.9, "neighbours": "6 Ni at 2.22 to 2.46 Å", "replaces_atom": 136, "counts_as_the_interface": false, "energy_eV": {"r2SCAN": 0.66, "HSE06": 0.64}}], "change_in_an_electrons_potential_energy": {"about": "In r²SCAN, with the dopant on that lowest site: the median over the other atoms in slices of 4 Å, against the deep atoms of Si₀.₅Ge₀.₅.", "height_over_the_boundary_A": [-29, -25, -22, -19, -14, -10, -6, -2, 2, 6, 10, 14, 16], "eV": [0.0, 0.0, 0.0, 0.0, 0.0, 0.0, 0.0, 0.02, 0.02, 0.01, 0.01, 0.01, 0.01]}, "structures": {"about": "Cartesian positions in Å, both relaxed in r²SCAN. The doped one has the lowest site at the interface, and began from PET-MAD's relaxed structure. Atoms count from 1.", "cell": [[5.5488, 5.5488, 0.0], [-5.5488, 5.5488, 0.0], [0.0, 0.0, 60.2938]], "boundary_z": 37.36, "held_atoms": [1, 2, 3, 5, 17, 18, 19, 21, 33, 34, 35, 36, 37, 38, 39, 40, 147, 148, 149, 150, 151, 152, 153, 154, 171, 172, 173, 174, 175, 176, 177, 178], "clean": ["Si -1.590 3.885 7.855", "Ge 1.138 6.714 7.809", "Si -0.009 8.303 9.163", "Si -1.347 6.919 10.535", "Ge -2.717 5.565 9.111", "Ge -4.166 4.169 10.511", "Si -0.037 11.057 11.913", "Si -1.368 9.674 13.301", "Ge -2.756 8.297 11.906", "Ge 1.344 1.359 13.294", "Si -0.036 2.744 14.689", "Si 4.181 6.907 16.076", "Ge 2.797 5.523 14.682", "Ge 1.349 4.136 16.073", "Si -0.036 5.521 17.464", "Ge -2.752 2.748 17.463", "Si -1.590 9.435 7.854", "Ge 1.139 1.164 7.810", "Si -0.009 2.753 9.164", "Si -1.348 1.370 10.536", "Ge 2.831 5.565 9.110", "Ge 1.383 4.169 10.510", "Si -0.037 5.508 11.912", "Si -1.368 4.126 13.301", "Ge 2.793 8.297 11.907", "Ge 1.344 6.908 13.294", "Si -0.036 8.292 14.689", "Si -1.368 6.907 16.076", "Ge -2.752 5.523 14.682", "Ge 1.349 9.684 16.073", "Si 5.512 5.521 17.464", "Ge -2.752 8.297 17.463", "H -2.657 2.882 7.624", "H -1.137 4.275 6.495", "H 0.102 5.608 7.579", "H 1.543 7.179 6.412", "H -2.655 8.431 7.624", "H -1.137 9.824 6.493", "H -5.445 5.607 7.578", "H 1.546 1.631 6.413", "Si -1.367 4.136 18.853", "Ge 1.347 6.911 18.852", "Si -0.037 8.299 20.242", "Si -1.368 6.912 21.629", "Ge -2.753 5.524 20.241", "Ge 1.348 9.687 21.631", "Si 5.511 5.527 23.019", "Si -1.368 9.689 24.408", "Ge -2.752 8.299 23.020", "Ge 1.347 1.365 24.409", "Si -0.036 2.755 25.797", "Si -1.370 1.367 27.179", "Ge 2.793 5.524 25.797", "Ge 1.348 4.139 27.194", "Si -0.043 5.535 28.571", "Ge -2.749 2.747 28.579", "Si -1.367 9.684 18.853", "Ge 1.347 1.362 18.852", "Si -0.037 2.750 20.242", "Si -1.368 1.363 21.629", "Ge 2.796 5.524 20.241", "Ge 1.348 4.138 21.631", "Si -0.038 5.527 23.019", "Si -1.368 4.140 24.408", "Ge -2.752 2.750 23.020", "Ge 1.347 6.914 24.409", "Si -0.036 8.304 25.797", "Si -1.370 6.916 27.179", "Ge -2.756 5.525 25.797", "Ge 1.348 9.688 27.194", "Si 5.505 5.535 28.571", "Ge -2.749 8.296 28.579", "Si -1.367 4.146 29.961", "Ge 1.342 6.914 29.967", "Si -0.027 8.324 31.353", "Si -1.376 6.922 32.689", "Ge -2.772 5.510 31.353", "Ge 1.355 9.680 32.797", "Si 5.473 5.579 34.106", "Si -1.346 9.719 35.506", "Ge -2.712 8.254 34.162", "Ge 1.330 1.344 35.553", "Ge 2.514 5.207 36.939", "Si -1.367 9.695 29.961", "Ge 1.342 1.365 29.967", "Si -0.027 2.775 31.354", "Si -1.376 1.373 32.690", "Ge 2.777 5.510 31.353", "Ge 1.355 4.131 32.797", "Si -0.076 5.579 34.106", "Si -1.345 4.170 35.506", "Ge -2.712 2.705 34.162", "Ge 1.329 6.893 35.553", "Si 0.126 8.510 36.950", "Ge -3.035 5.207 36.939", "Ni 1.538 3.788 38.689", "Ni -1.284 6.700 40.695", "Ni 1.530 6.017 40.665", "Ni -1.062 8.659 39.070", "Si -2.990 7.413 39.230", "Ge 3.211 4.427 40.534", "Si 0.555 8.156 40.624", "Ge -0.123 5.308 39.091", "Ni 1.555 3.832 42.319", "Ni -1.299 6.717 43.904", "Ni 1.560 6.010 43.958", "Ni -1.167 8.699 42.245", "Si -2.988 7.287 42.316", "Ge 3.292 4.428 43.939", "Si 0.515 8.112 43.940", "Ge -0.180 5.383 42.304", "Ni 1.538 9.337 38.689", "Ni 4.265 6.700 40.695", "Ni -4.019 6.016 40.665", "Ni -1.062 3.110 39.070", "Si 2.559 7.413 39.230", "Ge -2.337 4.427 40.534", "Si 0.555 2.607 40.624", "Ge -0.123 10.857 39.092", "Ni 1.555 9.380 42.319", "Ni 4.250 6.717 43.904", "Ni -3.989 6.010 43.958", "Ni -1.167 3.150 42.245", "Si 2.561 7.287 42.317", "Ge -2.257 4.428 43.939", "Si 0.515 2.564 43.940", "Ge 5.369 5.383 42.304", "Si 0.126 2.961 36.950", "Si -1.284 6.764 37.699", "Si 4.265 6.764 37.699", "Ni 1.523 3.834 45.580", "Ni -1.302 6.710 47.252", "Ni 1.559 6.010 47.202", "Ni -1.153 8.676 45.592", "Si -2.967 7.288 45.583", "Ge 3.282 4.439 47.228", "Si 0.526 8.109 47.226", "Ge -0.205 5.415 45.582", "Ni 1.542 3.829 48.861", "Ni -1.299 6.710 50.478", "Ni 1.558 6.006 50.496", "Ni -1.157 8.685 48.873", "Si -2.993 7.278 48.860", "Ge 3.280 4.440 50.534", "Si 0.532 8.105 50.523", "Ge -0.179 5.393 48.862", "Ni 1.543 3.827 52.151", "Ni -1.289 6.707 53.794", "Ni 1.575 6.005 53.794", "Ni -1.142 8.674 52.151", "Si -2.969 7.275 52.151", "Ge 3.293 4.431 53.794", "Si 0.537 8.106 53.794", "Ge -0.176 5.402 52.151", "Ni 1.523 9.382 45.580", "Ni 4.247 6.710 47.252", "Ni -3.990 6.010 47.202", "Ni -1.153 3.127 45.592", "Si 2.582 7.288 45.583", "Ge -2.267 4.439 47.228", "Si 0.526 2.560 47.226", "Ge 5.344 5.415 45.582", "Ni 1.542 9.377 48.861", "Ni 4.250 6.710 50.478", "Ni -3.991 6.006 50.496", "Ni -1.157 3.136 48.873", "Si 2.555 7.278 48.860", "Ge -2.269 4.440 50.534", "Si 0.532 2.556 50.523", "Ge 5.370 5.393 48.862", "Ni 1.543 9.376 52.151", "Ni 4.260 6.707 53.794", "Ni -3.974 6.005 53.794", "Ni -1.142 3.126 52.151", "Si 2.580 7.275 52.151", "Ge -2.255 4.431 53.794", "Si 0.537 2.557 53.794", "Ge 5.373 5.402 52.151"], "doped": ["Si -1.590 3.885 7.837", "Ge 1.138 6.714 7.791", "Si -0.009 8.303 9.145", "Si -1.341 6.912 10.518", "Ge -2.717 5.565 9.093", "Ge -4.160 4.163 10.493", "Si -0.031 11.048 11.896", "Si -1.358 9.660 13.284", "Ge -2.750 8.288 11.889", "Ge 1.354 1.345 13.277", "Si -0.025 2.728 14.673", "Si 4.195 6.887 16.061", "Ge 2.808 5.507 14.667", "Ge 1.363 4.116 16.058", "Si -0.020 5.500 17.450", "Ge -2.736 2.728 17.449", "Si -1.590 9.435 7.835", "Ge 1.139 1.164 7.792", "Si -0.009 2.753 9.145", "Si -1.342 1.363 10.518", "Ge 2.831 5.565 9.092", "Ge 1.388 4.163 10.492", "Si -0.031 5.499 11.896", "Si -1.358 4.112 13.284", "Ge 2.799 8.288 11.889", "Ge 1.354 6.894 13.278", "Si -0.025 8.276 14.674", "Si -1.354 6.887 16.061", "Ge -2.741 5.507 14.666", "Ge 1.363 9.665 16.058", "Si 5.528 5.500 17.449", "Ge -2.736 8.277 17.449", "H -2.657 2.882 7.606", "H -1.137 4.275 6.477", "H 0.102 5.608 7.561", "H 1.543 7.179 6.394", "H -2.655 8.431 7.605", "H -1.137 9.824 6.475", "H -5.445 5.607 7.560", "H 1.546 1.631 6.395", "Si -1.349 4.111 18.840", "Ge 1.366 6.886 18.838", "Si -0.016 8.273 20.229", "Si -1.345 6.884 21.618", "Ge -2.732 5.499 20.228", "Ge 1.371 9.658 21.619", "Si 5.536 5.495 23.009", "Si -1.340 9.654 24.400", "Ge -2.727 8.269 23.009", "Ge 1.375 1.331 24.398", "Si -0.007 2.720 25.787", "Si -1.338 1.329 27.170", "Ge 2.822 5.490 25.788", "Ge 1.380 4.100 27.184", "Si -0.009 5.490 28.568", "Ge -2.715 2.706 28.572", "Si -1.349 9.660 18.839", "Ge 1.366 1.338 18.838", "Si -0.016 2.724 20.230", "Si -1.345 1.334 21.619", "Ge 2.817 5.499 20.228", "Ge 1.371 4.109 21.619", "Si -0.013 5.496 23.007", "Si -1.340 4.107 24.397", "Ge -2.728 2.721 23.009", "Ge 1.374 6.880 24.398", "Si -0.007 8.267 25.791", "Si -1.337 6.875 27.175", "Ge -2.726 5.490 25.789", "Ge 1.381 9.649 27.185", "Si 5.538 5.495 28.563", "Ge -2.718 8.255 28.572", "Si -1.330 4.096 29.961", "Ge 1.383 6.866 29.961", "Si 0.010 8.274 31.342", "Si -1.334 6.873 32.683", "Ge -2.735 5.464 31.347", "Ge 1.394 9.625 32.784", "Si 5.522 5.505 34.118", "Si -1.296 9.640 35.526", "Ge -2.670 8.202 34.158", "Ge 1.397 1.268 35.545", "Ge 2.569 5.154 36.928", "Si -1.330 9.650 29.953", "Ge 1.377 1.320 29.961", "Si 0.010 2.720 31.358", "Si -1.331 1.312 32.704", "Ge 2.820 5.462 31.352", "Ge 1.399 4.080 32.791", "Si -0.032 5.527 34.098", "Si -1.301 4.112 35.490", "Ge -2.681 2.655 34.156", "Ge 1.379 6.826 35.549", "Si 0.181 8.424 36.974", "Ge -2.945 5.163 36.951", "Ni 1.443 3.817 38.630", "Ni -1.265 6.674 40.639", "Ni 1.480 6.042 40.642", "Ni -1.012 8.664 39.090", "Si -3.010 7.514 39.230", "Ge 3.201 4.449 40.498", "Si 0.567 8.186 40.666", "S -0.182 5.319 39.100", "Ni 1.548 3.862 42.298", "Ni -1.342 6.726 43.933", "Ni 1.569 6.021 43.955", "Ni -1.181 8.691 42.229", "Si -2.989 7.305 42.301", "Ge 3.287 4.430 43.928", "Si 0.473 8.096 43.960", "Ge -0.199 5.411 42.342", "Ni 1.548 9.340 38.676", "Ni 4.279 6.737 40.634", "Ni -4.002 6.067 40.655", "Ni -1.075 3.238 39.099", "Si 2.561 7.453 39.244", "Ge -2.462 4.379 40.621", "Si 0.561 2.627 40.623", "Ge -0.104 10.860 39.085", "Ni 1.495 9.395 42.392", "Ni 4.241 6.736 43.888", "Ni -4.003 6.028 43.940", "Ni -1.164 3.164 42.207", "Si 2.542 7.291 42.286", "Ge -2.259 4.435 43.929", "Si 0.510 2.585 43.921", "Ge 5.340 5.409 42.275", "Si 0.167 2.876 36.899", "Si -1.261 6.723 37.814", "Si 4.256 6.794 37.755", "Ni 1.516 3.844 45.582", "Ni -1.305 6.715 47.249", "Ni 1.554 6.023 47.204", "Ni -1.174 8.683 45.604", "Si -2.995 7.295 45.589", "Ge 3.271 4.450 47.230", "Si 0.525 8.125 47.217", "Ge -0.208 5.421 45.586", "Ni 1.535 3.832 48.862", "Ni -1.302 6.714 50.476", "Ni 1.555 6.008 50.495", "Ni -1.158 8.691 48.865", "Si -2.994 7.283 48.857", "Ge 3.278 4.440 50.533", "Si 0.527 8.106 50.523", "Ge -0.185 5.398 48.860", "Ni 1.543 3.827 52.151", "Ni -1.289 6.707 53.794", "Ni 1.575 6.005 53.794", "Ni -1.142 8.674 52.151", "Si -2.969 7.275 52.151", "Ge 3.293 4.431 53.794", "Si 0.537 8.106 53.794", "Ge -0.176 5.402 52.151", "Ni 1.512 9.391 45.551", "Ni 4.241 6.718 47.251", "Ni -4.001 6.012 47.207", "Ni -1.155 3.138 45.590", "Si 2.581 7.296 45.582", "Ge -2.280 4.441 47.224", "Si 0.520 2.567 47.226", "Ge 5.331 5.428 45.572", "Ni 1.538 9.384 48.867", "Ni 4.246 6.712 50.481", "Ni -3.992 6.011 50.493", "Ni -1.164 3.141 48.876", "Si 2.551 7.285 48.863", "Ge -2.269 4.444 50.536", "Si 0.528 2.559 50.525", "Ge 5.362 5.399 48.863", "Ni 1.543 9.376 52.151", "Ni 4.260 6.707 53.794", "Ni -3.974 6.005 53.794", "Ni -1.142 3.126 52.151", "Si 2.580 7.275 52.151", "Ge -2.255 4.431 53.794", "Si 0.537 2.557 53.794", "Ge 5.373 5.402 52.151"]}, "notes_on_the_results": {"warnings": ["On some of the other sites r²SCAN's Fermi level reaches a band edge, which limits their shifts.", "A form of the main sites' sort that r²SCAN puts up to 0.1 eV lower was set aside, in which an atom beside S bonds to one beside its copy in the next cell. Where such forms were tried in a wider cell of bulk-like Si, they didn't survive.", "In r²SCAN the segregation energy from Si₀.₅Ge₀.₅ changes by −0.16 eV at the lower density, so the main value isn't a lone dopant's."]}, "run_times": ["r²SCAN relaxation in our DFT code, 38 runs (178 to 179 atoms): 326 to 1,053 s each on 16 vCPUs (AMD EPYC, Intel Xeon).", "search of the dopant's sites with the learned potential PET-MAD (178 atoms): 654 s on 16 vCPUs (Intel Xeon).", "r²SCAN single point in our DFT code, 27 runs (2 to 179 atoms): 5 to 666 s each on 16 vCPUs (AMD EPYC).", "r²SCAN single point in our DFT code, 10 runs (178 to 356 atoms): 342 to 1,198 s each on 32 vCPUs (AMD EPYC).", "r²SCAN relaxation in our DFT code, 6 runs (178 to 356 atoms): 300 to 896 s each on 32 vCPUs (AMD EPYC).", "HSE06 single point in our DFT code, 6 runs (178 atoms): 601 to 1,111 s each on 60 vCPUs (Intel Xeon).", "HSE06 single point in our DFT code, 2 runs (2 atoms): 6 to 7 s each on 16 vCPUs (AMD EPYC).", "HSE06 single point in our DFT code, 6 runs (178 atoms): 235 to 311 s each on 32 vCPUs (AMD EPYC).", "r²SCAN band edges of a bulk crystal in our DFT code, 2 runs (4 atoms): 8 to 9 s each on 16 vCPUs (AMD EPYC).", "HSE06 band edges of a bulk crystal in our DFT code (4 atoms): 20 s on 16 vCPUs (AMD EPYC)."]}